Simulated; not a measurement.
{"formula": "YSc4", "space_group": "I4/mmm", "property": "a calculation that gave no result", "of": {"calculation": "magnetocrystalline anisotropy", "settings": {"functional": "r2SCAN", "self-consistent": false}}, "method": {"name": "magnetocrystalline anisotropy, for the crystal as relaxed in r²SCAN", "program": "dft"}, "notes": ["The remaining notes are on the crystal's structure and ground state.", "r²SCAN can give a metal moments that are too large, or that the real one lacks, and can choose the wrong order."], "caution": "The crystal's structure or ground state is in some doubt; see the notes after the results.", "structure": {"cell": {"a": 3.439, "c": 22.798}, "sites": [["Y", "2a", 0, 0, 0], ["Sc", "4e", 0, 0, 0.2033], ["Sc", "4e", 0, 0, 0.3926]], "relaxed_in": "r²SCAN", "starting_structure": "a calculated one from the Alexandria database"}, "ground_state": {"method": "r²SCAN", "program": "dft", "energy_above_hull_meV_per_atom": 79, "magnetic_order": "ferrimagnetic"}, "notes_on_the_results": {"notes": ["The anisotropy is not settled, since the spins' response to spin–orbit coupling could not be solved.", "The remaining notes are on the crystal's structure and ground state.", "In its magnetic order, a distortion shifts atoms by up to 0.03 Å, which is averaged out in the structure that is given."]}, "run_times": {"this_calculation": ["r²SCAN single point with force-theorem magnetic anisotropy, stopped by an error (5 atoms, 288 k-points, spin-polarised): 31 s on 16 vCPUs (AMD EPYC)."]}}